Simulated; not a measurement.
{"formula": "Sc2IrAgC", "space_group": "P4/mmm", "property": "plasma frequency and Fermi velocity", "method": {"name": "r²SCAN", "program": "The DFT code and BoltzTraP2 26.3.1", "known_error": "In our tests on 28 metals, its plasma frequencies missed the measured ones by 13% in the median and were mostly too high, most of all in the magnets Fe and FeSn, at 1.7 and 2.6 times the measured."}, "notes": ["BoltzTraP2 interpolated the bands from 236 irreducible k-points. The sums over the Fermi surface are at 300 K, without spin–orbit coupling. The plasma frequency is Drude's, unscreened. All electrons are taken to have one mean free path λ, which isn't calculated. Correlations that make electrons heavier are left out."], "values": {"plasma_frequency_eV": 3.41, "rms_fermi_velocity_1e5_m_per_s": 6.08, "resistivity_times_mean_free_path_1e-16_ohm_m2": 27.0, "lowest_plasma_frequency_eV": 3.35, "highest_plasma_frequency_eV": 3.44, "resistivity_times_mean_free_path_along_best_axis_1e-16_ohm_m2": 26.6, "resistivity_times_mean_free_path_along_worst_axis_1e-16_ohm_m2": 27.8}, "structure": {"cell": {"a": 4.614, "c": 3.842}, "sites": [["Sc", "2e", 0, 0.5, 0.5], ["Ir", "1a", 0, 0, 0], ["Ag", "1c", 0.5, 0.5, 0], ["C", "1b", 0, 0, 0.5]], "relaxed_in": "r²SCAN", "starting_structure": "a calculated one from the Alexandria database"}, "ground_state": {"method": "r²SCAN", "program": "dft", "energy_above_hull_meV_per_atom": 90, "magnetic_order": "none"}, "notes_on_the_results": {"notes": ["The plasma frequency is 3.44 eV in the ab plane and 3.35 along c, with a root mean square of 3.41. On their own k-mesh, these sums have 0.20 states per eV and atom at the Fermi level.", "The resistivity times λ is 26.6 × 10⁻¹⁶ Ω m² in the ab plane and 27.8 along c, with a harmonic mean of 27.0."]}, "run_times": {"this_property": ["r²SCAN single point with band energies, 3 runs (5 atoms, 504 k-points): from 8 s (bands at 100 k-points) to 12 s (bands at 320 k-points) on 4 vCPUs (AMD EPYC), summing to 31 s.", "BoltzTraP2, band interpolation and Boltzmann transport, 2 runs (5 atoms, 6 bands): 6 s (100 irreducible k-points) and 7 s (236 irreducible k-points) on 4 vCPUs (Intel Xeon).", "Together these used 2.9 vCPU-minutes."]}}